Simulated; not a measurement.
{"formula": "FrY3F10", "space_group": "Fm-3m", "property": "spin–orbit splittings at the band edges", "method": {"name": "r²SCAN with spin–orbit coupling", "program": "dft", "known_error": "In our tests on 11 semiconductors with no atom heavier than tellurium, r²SCAN's split-off energies were typically 5% under the measured ones (in Carrier and Wei, arXiv:cond-mat/0403409), while its gaps are usually too narrow, and its spin splittings have had only one test against measurement (Sakano et al., arXiv:1205.3005)."}, "notes": ["The bands, and so the gap, were made self-consistent with spin–orbit coupling, with no atom moved.", "The crystal has an inversion, which with time reversal keeps every level twofold, so no band's spins are split.", "Coordinates of k are in the reciprocal axes of the conventional cell.", "The remaining notes are on the crystal's structure and ground state.", "Nearly all the compounds of Fr from which the hull is built are copies of like elements' compounds, so a missing competing phase is likelier than usual.", "The gap of a halide in r²SCAN is typically 25 to 35% too narrow, by our tests.", "With spin–orbit coupling a gap in r²SCAN is usually too narrow, so it needn't be nearer the real one than the gap without."], "values": {"r²SCAN_gap_without_the_coupling_eV": 7.83, "r²SCAN_gap_with_the_coupling_eV": 7.29, "valence_top_at": "near k = (0.83, 0, 0)", "conduction_bottom_at": "Γ", "valence_spin_splitting_meV": 0, "valence_spin_splitting_coefficient_α_eV_Å": 0, "conduction_spin_splitting_meV": 0, "conduction_spin_splitting_coefficient_α_eV_Å": 0}, "structure": {"cell": {"a": 11.733}, "sites": [["Fr", "8c", 0.25, 0.25, 0.25], ["Y", "24e", 0.2598, 0, 0], ["F", "32f", 0.3924, 0.3924, 0.3924], ["F", "48h", 0, 0.1638, 0.1638]], "relaxed_in": "r²SCAN", "starting_structure": "a guess, made by putting other elements into another crystal's structure, with its cell estimated from like compounds, by learned potentials and a fit to DFT's volumes"}, "ground_state": {"method": "r²SCAN", "program": "dft", "energy_above_hull_meV_per_atom": 0, "magnetic_order": "none"}, "notes_on_the_results": {"notes": ["Without the coupling, neither edge is a threefold level that lies clear of the other bands, so no split-off energy is given."]}, "run_times": {"this_property": ["r²SCAN+SOC single point with band energies (28 atoms, 3×3×3 k-mesh, with a search for the band edges over many further k-points): 5.7 min on 16 vCPUs (Intel Xeon)."]}}